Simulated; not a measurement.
{"formula": "Nb4Mo3Cr", "space_group": "P4/mmm", "property": "Bader charges", "method": {"name": "r²SCAN, with Bader's analysis of the density", "program": "our DFT code", "known_error": "In our tests on over 100 crystals, our DFT code's and VASP's mean charges of an element differed by 0.01 e in the median, and by about 0.3 e at most, in perchlorates, where our DFT code's match a calculation with all the electrons."}, "notes": ["Sites are numbered by element in the order of the structure's list, and are given only where an element's atoms differ by 0.05 e or more.", "A Bader charge is not an oxidation state: in a salt it's usually smaller, and in an alloy it also counts how the atoms share the space.", "Our own script averages the atoms' charges, and gives any maximum of the density on a bond between two like atoms of a non-metal or metalloid to those atoms.", "Electrons between the atoms, as in an electride, count as an atom's unless the density has a maximum there.", "The remaining notes are on the crystal's structure and ground state.", "r²SCAN puts the magnetic metals Cr, Fe and Co too low in energy beside many of their compounds, so one that has been made can seem unstable, most of all where that element is among its competing phases.", "r²SCAN can give a metal moments that are too large, or that the real one lacks, and can choose the wrong order."], "values": {"mean_charges_e": {"Nb": 0.52, "Mo": -0.59, "Cr": -0.3}, "charges_of_unlike_sites_e": {"Nb1": 0.57, "Nb2": 0.47}, "mean_basin_volumes_Å3": {"Nb": 15.3, "Mo": 18.1, "Cr": 14.6}}, "structure": {"cell": {"a": 3.194, "c": 12.77}, "sites": [["Nb", "2g", 0, 0, 0.1269], ["Nb", "2g", 0, 0, 0.3793], ["Mo", "1c", 0.5, 0.5, 0], ["Mo", "2h", 0.5, 0.5, 0.2535], ["Cr", "1d", 0.5, 0.5, 0.5]], "relaxed_in": "r²SCAN", "starting_structure": "a calculated one from the Alexandria database"}, "ground_state": {"method": "r²SCAN", "program": "our DFT code", "energy_above_hull_meV_per_atom": 68, "magnetic_order": "antiferromagnetic"}, "run_times": {"this_property": ["Our DFT code, r²SCAN single point with Bader charges (16 atoms, 338 k-points, spin-polarised): 65 s on 16 vCPUs (AMD EPYC)."]}}